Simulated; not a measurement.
{"material": "amorphous SiO₂/largely crystalline HfO₂ with an oxide layer of 50% Ga and 50% Y", "family": "dipole layers between amorphous silica and largely crystalline hafnia", "design": {"dopant": "Ga", "codopant": "Y", "share": 50}, "added_cations_1e14_per_cm2": {"Ga": 3.63, "Y": 3.63}, "method": "Learned potentials made this structure. NEP89 quenched the two films, and PET-MAD relaxed them, and then, with every mass set to 25 u, melted the middle of the stack at 5000 K, held it at 3200 K for 4.5 ps, cooled it to 1400 K in 9 ps and then to 100 K, and relaxed it. r²SCAN at 500 eV (PAW, Γ point, dipole correction) then relaxed it for up to 12 steps, towards 0.12 eV/Å. Atoms tagged 0 stayed where the potentials put them, and those tagged 2 moved as one body. The undoped stacks' and crystalline oxides' values were calculated beforehand in the DFT code, with the same PAW files. A threshold shift is the vacuum step of a blank, which is the same stack with a layer of HfO₂, less this stack's.", "check_against_measurements": "This method missed its check: for six elements, differences between mean shifts were 0.32 V off, where 0.25 was allowed and predicting no change gives 0.44. That supports a large change's direction, and not its size. The other quantities are unchecked. No measured shift was compared for Ga. Measured with Y alone, in other stacks: −0.14 V for 0.1 nm of its oxide, and −0.22 V for 0.7 nm (Zheng et al., IEEE Transactions on Electron Devices, 2022).", "limits": "There is no silicon channel, gate metal or fixed charge, and the layer was put at the interface by hand. The potentials have no explicit long-range electrostatics. PET-MAD's energies favour large dipoles more than r²SCAN's do, so it probably exaggerates differences between layers. The slab's free faces can set its gap. The melt's height is fixed by an assumed volume for each oxide, which the added thickness mostly repeats.", "note": "This is one small glass. Its step scatters from glass to glass by 0.6 to 1.2 V, depending on the layer, so only the mean of many is a prediction. A state's shares are as the DFT code divides it among the atoms, and another division would give other shares.", "zero_of_the_shifts": "The blank only adds HfO₂ to HfO₂, which should shift nothing, yet its vacuum step lies 0.26 ± 0.05 V from that of the stack with no layer, for an unknown cause. So the zero of these shifts is unsure by about that much, and those from the blank were mostly more negative than the measured ones. This layer's mean shift is negative from the blank and positive from the stack with no layer, so the calculation doesn't show which way it moves a threshold.", "threshold_shift_of_all_cells_V": {"mean": -0.249, "standard_error": 0.071, "cells": 126, "mean_from_the_stack_with_no_layer": 0.009}, "r2SCAN": {"vacuum_step_hafnia_less_silica_eV": -0.658, "slab_gap_eV": 3.832, "highest_filled_state_shares": {"O": 0.96, "Si": 0.0, "Hf": 0.04, "Ga": 0.0, "Y": 0.0}, "lowest_empty_state_shares": {"O": 0.55, "Si": 0.04, "Hf": 0.23, "Ga": 0.11, "Y": 0.08}, "threshold_shift_V": -1.038, "largest_force_left_eV_per_angstrom": 1.082, "dopants": {"Ga": {"effective_coordination_number": 4.18, "oxygen_bond_angstrom": 1.89, "share_of_its_oxygens_on_Si": 0.18, "share_of_its_oxygens_on_Hf": 0.88}, "Y": {"effective_coordination_number": 6.2, "oxygen_bond_angstrom": 2.328, "share_of_its_oxygens_on_Si": 0.3, "share_of_its_oxygens_on_Hf": 0.75}}, "Si_O_Si_bridges": 44, "oxygens_on_one_Si": 9, "O_O_bonds": 0}, "structure_from_the_learned_potentials": {"cell_angstrom": [10.5, 10.5, 29.0], "elements": "O O O O O Si Si O O O O O O O Si O O Si O O O Si Si Si Si O O Si O O O Si O Si O O O O O O O Si O O O Si O Si O O Si Si O O Si O Si O O Si Si O O O Si O Si O O Si O Si O O O O Hf Hf O Hf Hf O O O O O O O O Hf O O Hf Hf O Hf O Hf Hf O O O Hf O Hf Hf O Hf O Hf O O O O Hf O Hf Hf O Hf O Hf O Hf O O O O O O O O O O O O O O O Hf Hf Hf O O O O O O O Ga Y O O Ga Y O O Ga O Y Ga Y O O", "tags": "00010000110000011110000101110100111110010010011010111110110100111001111021121221221111122221212221111121122211212212122211121112221211222121211211111111111111111111", "positions_angstrom": [[8.595, 2.858, 5.416], [7.49, 2.323, 7.726], [4.572, 2.184, 8.01], [4.88, 6.345, 12.263], [8.938, 7.068, 8.667], [7.246, 3.088, 6.317], [4.482, 1.883, 6.421], [7.182, 4.684, 6.599], [8.018, 3.047, 11.806], [4.62, 0.07, 9.765], [0.291, 10.341, 8.08], [3.583, 8.041, 5.964], [9.866, 8.601, 6.374], [5.073, 6.066, 6.528], [10.054, 2.414, 6.018], [10.326, 4.325, 11.566], [1.463, 6.228, 12.247], [4.584, 1.708, 9.617], [2.932, 4.807, 10.422], [5.875, 2.416, 5.737], [7.478, 7.368, 6.566], [3.532, 6.531, 6.568], [8.811, 2.454, 8.648], [4.174, 7.768, 12.037], [6.568, 6.095, 7.102], [8.76, 3.808, 9.458], [0.954, 1.398, 11.505], [1.349, 4.982, 11.211], [2.935, 6.519, 8.088], [0.903, 5.676, 9.727], [10.207, 0.818, 5.68], [3.209, 9.513, 6.551], [6.73, 2.452, 15.925], [5.608, 5.757, 13.604], [2.062, 3.72, 12.401], [3.309, 2.101, 10.579], [8.957, 1.149, 9.552], [2.65, 5.409, 5.754], [6.499, 6.269, 8.723], [5.888, 2.284, 10.415], [4.184, 0.282, 6.176], [2.167, 3.931, 6.295], [2.165, 9.88, 10.582], [8.343, 9.506, 8.193], [10.048, 2.59, 7.628], [7.704, 6.778, 9.729], [0.405, 7.37, 14.425], [9.527, 10.202, 9.09], [8.113, 5.733, 10.894], [0.786, 3.398, 5.592], [1.733, 6.799, 13.697], [2.339, 2.169, 11.882], [10.065, 9.651, 10.527], [3.834, 8.049, 10.486], [0.822, 10.263, 11.387], [2.064, 4.099, 7.93], [3.441, 9.446, 9.715], [2.986, 7.938, 13.239], [1.741, 9.798, 5.956], [8.835, 4.263, 10.987], [8.673, 8.107, 7.398], [3.147, 9.31, 8.154], [7.815, 4.814, 16.001], [5.352, 8.911, 12.324], [6.908, 9.193, 11.714], [3.262, 2.797, 5.89], [2.335, 5.307, 9.0], [7.229, 8.166, 10.511], [7.143, 0.271, 11.445], [6.808, 1.876, 11.7], [7.66, 8.829, 13.117], [0.245, 10.005, 6.49], [4.045, 2.794, 23.518], [4.69, 4.549, 14.208], [7.73, 2.021, 19.243], [1.603, 2.793, 23.578], [5.299, 0.963, 15.931], [2.753, 4.543, 23.152], [9.253, 8.042, 21.564], [7.292, 9.149, 17.296], [0.164, 6.292, 22.054], [9.294, 9.798, 23.514], [3.11, 0.332, 16.681], [5.931, 0.478, 17.704], [2.905, 1.673, 13.367], [2.37, 8.236, 16.145], [9.287, 4.543, 18.148], [9.293, 2.797, 23.516], [6.852, 2.795, 23.571], [2.752, 1.042, 23.151], [6.533, 1.045, 21.753], [0.076, 9.79, 19.913], [7.999, 4.544, 23.145], [0.513, 4.623, 19.098], [1.603, 9.791, 23.577], [0.166, 2.794, 22.048], [9.255, 1.051, 21.56], [2.964, 3.569, 14.417], [9.64, 1.077, 19.266], [7.052, 5.122, 13.377], [9.251, 2.534, 14.434], [5.483, 9.867, 19.957], [2.752, 8.041, 23.154], [2.551, 3.676, 18.712], [2.405, 2.144, 17.32], [5.414, 6.295, 22.044], [6.528, 4.545, 21.754], [7.999, 8.044, 23.146], [8.024, 7.234, 18.235], [7.498, 3.355, 14.273], [4.005, 1.045, 21.566], [1.045, 0.912, 18.141], [6.852, 6.295, 23.569], [4.045, 9.797, 23.523], [4.533, 8.199, 19.403], [4.004, 8.049, 21.567], [9.454, 8.108, 19.426], [8.002, 1.045, 23.143], [1.281, 1.044, 21.762], [0.168, 9.792, 22.047], [0.084, 6.386, 19.915], [7.791, 3.285, 17.569], [0.073, 2.793, 19.888], [5.415, 2.794, 22.045], [8.353, 9.864, 18.803], [1.021, 5.585, 17.323], [6.962, 10.125, 15.504], [1.279, 4.545, 21.766], [1.605, 6.292, 23.584], [4.048, 6.295, 23.52], [5.576, 8.173, 17.618], [6.853, 9.795, 23.572], [3.944, 2.637, 15.958], [9.291, 1.837, 17.276], [9.25, 4.55, 21.561], [4.001, 4.548, 21.564], [9.294, 6.294, 23.525], [1.361, 2.809, 15.764], [1.281, 8.039, 21.765], [1.562, 9.453, 17.639], [5.414, 9.795, 22.048], [4.417, 4.447, 19.266], [4.645, 10.006, 14.63], [6.53, 8.046, 21.755], [6.088, 4.31, 18.121], [2.328, 5.652, 14.746], [3.954, 5.787, 17.471], [8.304, 8.03, 15.832], [5.681, 7.031, 14.698], [6.112, 1.105, 19.492], [9.544, 9.082, 14.332], [0.007, 8.194, 17.69], [5.076, 6.296, 19.891], [2.479, 6.427, 16.598], [9.49, 6.317, 16.629], [6.275, 2.039, 13.221], [5.105, 2.646, 19.881], [10.245, 1.723, 15.699], [0.756, 9.697, 12.887], [6.075, 6.126, 16.875], [6.117, 8.87, 14.349], [2.48, 9.939, 14.525], [0.38, 10.469, 15.518], [2.729, 8.617, 18.934]]}, "structure_after_r2SCAN": {"cell_angstrom": [10.5, 10.5, 29.0], "elements": "O O O O O Si Si O O O O O O O Si O O Si O O O Si Si Si Si O O Si O O O Si O Si O O O O O O O Si O O O Si O Si O O Si Si O O Si O Si O O Si Si O O O Si O Si O O Si O Si O O O O Hf Hf O Hf Hf O O O O O O O O Hf O O Hf Hf O Hf O Hf Hf O O O Hf O Hf Hf O Hf O Hf O O O O Hf O Hf Hf O Hf O Hf O Hf O O O O O O O O O O O O O O O Hf Hf Hf O O O O O O O Ga Y O O Ga Y O O Ga O Y Ga Y O O", "tags": "00010000110000011110000101110100111110010010011010111110110100111001111021121221221111122221212221111121122211212212122211121112221211222121211211111111111111111111", "positions_angstrom": [[8.595, 2.858, 5.416], [7.49, 2.323, 7.726], [4.572, 2.184, 8.01], [5.18, 6.384, 12.002], [8.938, 7.068, 8.667], [7.246, 3.088, 6.317], [4.482, 1.883, 6.421], [7.182, 4.684, 6.599], [8.054, 3.07, 11.766], [4.686, 0.08, 9.738], [0.291, 10.341, 8.08], [3.583, 8.041, 5.964], [9.866, 8.601, 6.374], [5.073, 6.066, 6.528], [10.054, 2.414, 6.018], [10.303, 4.369, 11.576], [1.463, 6.265, 12.189], [4.606, 1.713, 9.604], [2.956, 4.871, 10.421], [5.875, 2.416, 5.737], [7.478, 7.368, 6.566], [3.532, 6.531, 6.568], [8.811, 2.454, 8.648], [4.369, 7.762, 11.871], [6.568, 6.095, 7.102], [8.758, 3.824, 9.426], [0.948, 1.368, 11.412], [1.349, 4.997, 11.195], [2.935, 6.519, 8.088], [0.879, 5.624, 9.697], [10.207, 0.818, 5.68], [3.209, 9.513, 6.551], [7.351, 2.666, 15.732], [5.823, 5.74, 13.363], [2.044, 3.684, 12.299], [3.243, 2.13, 10.396], [8.964, 1.152, 9.552], [2.65, 5.409, 5.754], [6.499, 6.269, 8.723], [5.835, 2.303, 10.536], [4.184, 0.282, 6.176], [2.167, 3.931, 6.295], [2.263, 9.876, 10.575], [8.343, 9.506, 8.193], [10.048, 2.59, 7.628], [7.7, 6.812, 9.707], [0.561, 7.35, 14.386], [9.527, 10.202, 9.09], [8.116, 5.763, 10.848], [0.786, 3.398, 5.592], [1.907, 6.842, 13.597], [2.336, 2.15, 11.734], [10.111, 9.63, 10.496], [3.921, 8.004, 10.34], [0.892, 10.223, 11.331], [2.064, 4.099, 7.93], [3.518, 9.441, 9.688], [3.176, 7.91, 13.06], [1.741, 9.798, 5.956], [8.843, 4.313, 10.936], [8.673, 8.107, 7.398], [3.147, 9.31, 8.154], [8.466, 4.914, 15.659], [5.414, 9.001, 12.113], [6.983, 9.231, 11.655], [3.262, 2.797, 5.89], [2.335, 5.307, 9.0], [7.284, 8.228, 10.421], [7.24, 0.319, 11.424], [6.858, 1.881, 11.74], [7.861, 8.806, 12.956], [0.245, 10.005, 6.49], [4.55, 2.97, 23.124], [4.874, 4.484, 13.761], [8.199, 2.194, 18.959], [2.108, 2.969, 23.184], [6.043, 1.186, 15.341], [3.258, 4.718, 22.758], [9.758, 8.218, 21.17], [7.646, 9.42, 17.133], [0.669, 6.468, 21.66], [9.798, 9.973, 23.12], [3.372, 0.273, 16.434], [6.391, 0.692, 17.272], [3.077, 1.639, 13.121], [2.701, 8.291, 15.799], [9.818, 4.772, 17.859], [9.798, 2.972, 23.122], [7.356, 2.97, 23.177], [3.256, 1.218, 22.757], [7.037, 1.221, 21.359], [0.606, 9.891, 19.474], [8.504, 4.72, 22.751], [1.06, 4.795, 18.789], [2.108, 9.966, 23.183], [0.671, 2.97, 21.654], [9.76, 1.226, 21.166], [3.208, 3.551, 14.159], [10.13, 1.232, 18.96], [7.306, 5.17, 13.231], [9.785, 2.531, 14.141], [5.927, 10.036, 19.538], [3.257, 8.217, 22.76], [3.056, 3.813, 18.373], [2.982, 2.156, 17.098], [5.919, 6.47, 21.65], [7.033, 4.721, 21.36], [8.504, 8.219, 22.752], [8.387, 7.432, 17.994], [8.092, 3.506, 14.106], [4.51, 1.221, 21.172], [1.517, 1.088, 17.892], [7.357, 6.471, 23.175], [4.55, 9.973, 23.129], [4.921, 8.358, 19.041], [4.508, 8.224, 21.173], [9.868, 8.243, 19.073], [8.507, 1.221, 22.749], [1.786, 1.219, 21.368], [0.672, 9.968, 21.653], [0.591, 6.595, 19.536], [8.343, 3.5, 17.378], [0.55, 2.964, 19.535], [5.92, 2.97, 21.651], [8.757, 10.054, 18.634], [1.523, 5.78, 17.061], [7.779, 10.278, 15.277], [1.784, 4.721, 21.372], [2.11, 6.468, 23.19], [4.553, 6.47, 23.126], [5.952, 8.376, 17.281], [7.358, 9.971, 23.178], [4.404, 2.518, 15.55], [9.776, 1.998, 17.026], [9.755, 4.726, 21.167], [4.506, 4.724, 21.17], [9.798, 6.469, 23.131], [1.824, 2.893, 15.65], [1.785, 8.214, 21.371], [1.879, 9.594, 17.342], [5.919, 9.971, 21.654], [4.915, 4.64, 18.887], [5.314, 10.015, 14.528], [7.035, 8.221, 21.361], [6.637, 4.518, 17.813], [2.614, 5.671, 14.536], [4.472, 5.902, 17.15], [8.175, 7.932, 15.54], [5.798, 6.947, 14.498], [6.571, 1.272, 19.081], [9.801, 9.243, 14.272], [0.213, 8.422, 17.19], [5.566, 6.488, 19.513], [3.001, 6.533, 16.292], [10.024, 6.438, 16.288], [6.546, 1.988, 13.359], [5.572, 2.799, 19.466], [10.745, 1.797, 15.487], [0.886, 9.652, 12.819], [6.659, 6.36, 16.622], [6.69, 8.69, 14.426], [3.017, 9.95, 14.361], [0.807, 10.521, 15.366], [3.096, 8.561, 18.496]]}, "run_times": ["melt and quench of 2 cells with the learned potential PET-MAD, 64 runs (164 atoms): 1,965 to 5,488 s each on 4 vCPUs (AMD EPYC, Intel Xeon).", "r²SCAN relaxation, 127 runs (164 atoms): 103 to 983 s each on 16 vCPUs (AMD EPYC, Intel Xeon).", "HSE06 single point, 4 runs (164 atoms): 441 to 606 s each on 16 vCPUs (AMD EPYC)."]}